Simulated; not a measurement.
{"material": "amorphous SiO₂/largely crystalline HfO₂ with an oxide layer of 75% Dy and 25% B", "family": "dipole layers between amorphous silica and largely crystalline hafnia", "design": {"dopant": "Dy", "codopant": "B", "share": 25}, "added_cations_1e14_per_cm2": {"B": 1.81, "Dy": 5.44}, "method": "Learned potentials made this structure. NEP89 quenched the two films, and PET-MAD relaxed them, and then, with every mass set to 25 u, melted the middle of the stack at 5000 K, held it at 3200 K for 4.5 ps, cooled it to 1400 K in 9 ps and then to 100 K, and relaxed it. r²SCAN in our DFT code at 500 eV (PAW, Γ point, dipole correction) then relaxed it for up to 12 steps, towards 0.12 eV/Å. Atoms tagged 0 stayed where the potentials put them, and those tagged 2 moved as one body. The undoped stacks' and crystalline oxides' values were calculated beforehand in our DFT code, with the same PAW files. A threshold shift is the vacuum step of a blank, which is the same stack with a layer of HfO₂, less this stack's. The learned potential is poor for open 4f shells, so it melted Y in place of Dy, and only the DFT relaxation tells the two apart. There Dy is trivalent, with its 4f electrons held in the core, so their levels are left out of the gap.", "check_against_measurements": "This method missed its check: for six elements, differences between mean shifts were 0.32 V off, where 0.25 was allowed and predicting no change gives 0.44. That supports a large change's direction, and not its size. The other quantities are unchecked. No measured shift was compared for B. Measured with Dy alone, in other stacks: about −0.25 V from a 1 nm cap, of which an unknown share reached the interface (Van Elshocht et al., Journal of Vacuum Science and Technology B 27, 209, 2009).", "limits": "There is no silicon channel, gate metal or fixed charge, and the layer was put at the interface by hand. The potentials have no explicit long-range electrostatics. PET-MAD's energies favour large dipoles more than r²SCAN's do, so it probably exaggerates differences between layers. The slab's free faces can set its gap. The melt's height is fixed by an assumed volume for each oxide, which the added thickness mostly repeats.", "note": "This is one small glass. Its step scatters from glass to glass by 0.6 to 1.2 V, depending on the layer, so only the mean of many is a prediction. A state's shares are as our DFT code divides it among the atoms, and another division would give other shares.", "caution": "Some of these results are doubtful; see the notes after them.", "zero_of_the_shifts": "The blank only adds HfO₂ to HfO₂, which should shift nothing, yet its vacuum step lies 0.26 ± 0.05 V from that of the stack with no layer, for an unknown cause. So the zero of these shifts is unsure by about that much, and those from the blank were mostly more negative than the measured ones. This layer's mean shift is negative from the blank and positive from the stack with no layer, so the calculation doesn't show which way it moves a threshold.", "threshold_shift_of_all_cells_V": {"mean": -0.259, "standard_error": 0.069, "cells": 128, "mean_from_the_stack_with_no_layer": 0.006}, "r2SCAN": {"vacuum_step_hafnia_less_silica_eV": -1.264, "slab_gap_eV": 4.119, "highest_filled_state_shares": {"Si": 0.0, "O": 0.94, "Hf": 0.02, "B": 0.02, "Dy": 0.02}, "lowest_empty_state_shares": {"Si": 0.0, "O": 0.39, "Hf": 0.61, "B": 0.0, "Dy": 0.0}, "threshold_shift_V": -0.757, "largest_force_left_eV_per_angstrom": 0.934, "dopants": {"B": {"effective_coordination_number": 2.9, "oxygen_bond_angstrom": 1.37, "share_of_its_oxygens_on_Si": 0.33, "share_of_its_oxygens_on_Hf": 0.5}, "Dy": {"effective_coordination_number": 5.4, "oxygen_bond_angstrom": 2.256, "share_of_its_oxygens_on_Si": 0.38, "share_of_its_oxygens_on_Hf": 0.58}}, "Si_O_Si_bridges": 44, "oxygens_on_one_Si": 8, "O_O_bonds": 0}, "structure_from_the_learned_potentials": {"cell_angstrom": [10.5, 10.5, 29.0], "elements": "Si O O Si O O Si O O O O O O O O O O O Si Si O Si O O O O Si Si O O Si O O Si Si O Si O Si Si O O O O Si Si O O O O O O O Si Si O O O Si Si Si O O Si O O O Si O O O Si O Hf Hf O Hf O O O Hf O O Hf O O O O O O Hf Hf Hf O O O O Hf O Hf Hf O O Hf Hf O O Hf O Hf Hf O Hf O Hf O Hf O O O O O Hf O O Hf O O O Hf O O O O O O O O O O O Hf O Hf O B O Dy O Dy O O O O Dy O Dy O O O O B Dy Dy", "tags": "11011001011100100110111101100100010001010000011110010010001101101000101011122212211221222112121122221112122112222112111122112212112121122122111211111111111111111111", "positions_angstrom": [[3.017, 8.298, 10.372], [3.415, 6.894, 9.677], [6.627, 9.704, 5.405], [8.59, 3.128, 11.068], [7.82, 6.467, 12.184], [6.718, 4.893, 7.599], [4.509, 2.993, 8.312], [5.87, 2.942, 9.154], [7.6, 8.615, 7.697], [0.849, 3.404, 12.762], [5.294, 5.65, 11.818], [7.458, 9.754, 10.132], [5.556, 5.339, 5.262], [1.045, 4.351, 5.923], [3.876, 9.579, 9.795], [8.348, 3.036, 8.263], [1.243, 9.675, 5.536], [7.716, 4.297, 10.276], [1.083, 4.964, 12.287], [0.204, 8.68, 6.313], [5.92, 8.175, 12.312], [8.561, 0.044, 11.067], [1.46, 0.876, 12.528], [1.26, 4.913, 10.636], [4.457, 6.346, 7.382], [8.067, 1.61, 11.082], [4.552, 8.173, 13.176], [7.862, 9.688, 6.482], [9.864, 2.401, 6.226], [4.359, 7.022, 14.234], [4.021, 10.445, 8.422], [7.293, 3.114, 5.814], [2.915, 6.08, 5.289], [1.012, 3.42, 9.892], [3.371, 5.82, 8.444], [4.822, 3.277, 6.733], [7.117, 3.914, 8.843], [9.975, 10.32, 10.192], [1.555, 5.878, 6.178], [6.363, 6.782, 11.508], [3.652, 4.265, 8.862], [3.831, 10.454, 5.302], [1.917, 5.953, 7.76], [3.85, 1.557, 8.511], [6.113, 4.17, 6.26], [2.032, 2.331, 12.276], [6.686, 7.235, 9.942], [10.23, 5.786, 12.744], [3.212, 2.742, 13.311], [1.891, 1.73, 6.154], [5.171, 9.845, 7.44], [2.158, 2.528, 10.642], [8.015, 0.734, 6.971], [0.844, 2.901, 6.659], [8.664, 5.347, 12.933], [9.223, 9.119, 5.804], [2.683, 10.059, 7.586], [0.941, 3.118, 8.272], [0.003, 8.931, 9.514], [7.704, 8.358, 9.33], [2.395, 0.167, 6.1], [3.297, 8.281, 12.006], [8.697, 9.99, 12.563], [8.362, 2.306, 6.792], [1.4, 8.542, 10.29], [4.749, 7.971, 5.383], [0.517, 7.113, 5.921], [4.431, 6.442, 5.768], [9.253, 7.887, 9.67], [0.293, 8.938, 7.92], [10.044, 3.042, 10.414], [5.069, 9.499, 5.841], [0.288, 8.389, 14.36], [6.401, 2.061, 19.578], [9.1, 7.288, 18.272], [3.744, 9.136, 21.918], [4.861, 7.388, 22.207], [6.226, 0.385, 23.68], [2.287, 9.408, 17.732], [3.742, 5.642, 21.919], [4.859, 0.387, 22.205], [9.339, 10.248, 16.094], [10.335, 9.067, 18.231], [7.524, 9.131, 23.308], [3.744, 2.139, 21.917], [10.286, 7.302, 20.083], [8.994, 5.634, 21.919], [6.27, 2.131, 21.721], [8.669, 0.381, 23.73], [1.561, 0.15, 15.317], [9.431, 3.817, 17.578], [2.276, 9.135, 23.312], [1.064, 5.567, 19.659], [3.42, 3.889, 23.731], [10.471, 2.055, 17.923], [5.3, 3.869, 20.012], [8.668, 3.88, 23.729], [4.858, 3.89, 22.205], [8.673, 7.383, 23.736], [7.521, 2.13, 23.306], [6.164, 9.223, 19.589], [9.479, 7.461, 16.332], [2.396, 0.467, 19.684], [2.273, 2.137, 23.307], [3.85, 3.723, 17.756], [0.977, 3.888, 23.681], [8.995, 9.131, 21.918], [1.248, 9.277, 19.619], [2.305, 7.284, 19.338], [10.113, 7.383, 22.21], [10.109, 3.882, 22.206], [1.024, 9.126, 21.728], [7.524, 5.632, 23.308], [3.364, 3.99, 15.914], [3.366, 7.532, 17.682], [3.425, 7.39, 23.738], [1.224, 2.15, 19.469], [7.43, 0.331, 19.757], [4.773, 8.991, 18.093], [4.963, 0.412, 19.941], [6.272, 9.129, 21.724], [6.232, 7.383, 23.681], [0.592, 9.167, 16.246], [2.554, 2.04, 17.624], [6.227, 3.886, 23.679], [2.273, 5.638, 23.311], [5.116, 2.144, 18.0], [1.02, 2.131, 21.723], [7.644, 8.626, 18.442], [3.818, 0.4, 18.004], [6.271, 5.633, 21.723], [10.412, 5.583, 18.027], [1.021, 5.631, 21.725], [10.431, 3.841, 20.053], [6.318, 9.69, 15.048], [3.419, 0.389, 23.73], [8.993, 2.13, 21.915], [1.926, 7.27, 16.348], [0.982, 7.382, 23.686], [0.978, 0.387, 23.681], [7.779, 5.793, 18.793], [6.003, 5.685, 19.526], [5.279, 7.417, 20.144], [10.109, 0.382, 22.206], [0.248, 3.917, 15.946], [5.024, 10.044, 15.085], [4.532, 5.754, 18.031], [4.344, 4.876, 13.723], [6.275, 4.648, 14.718], [0.416, 6.083, 15.162], [8.506, 3.791, 12.548], [7.998, 2.597, 18.577], [4.382, 0.235, 16.067], [7.924, 4.215, 16.406], [1.841, 9.583, 13.395], [2.383, 4.056, 19.192], [8.342, 9.158, 14.497], [8.522, 5.498, 14.547], [2.141, 5.603, 13.301], [4.187, 9.604, 13.96], [10.402, 0.407, 20.064], [7.48, 4.75, 15.242], [8.964, 0.406, 18.233], [1.833, 2.429, 15.407]]}, "structure_after_r2SCAN": {"cell_angstrom": [10.5, 10.5, 29.0], "elements": "Si O O Si O O Si O O O O O O O O O O O Si Si O Si O O O O Si Si O O Si O O Si Si O Si O Si Si O O O O Si Si O O O O O O O Si Si O O O Si Si Si O O Si O O O Si O O O Si O Hf Hf O Hf O O O Hf O O Hf O O O O O O Hf Hf Hf O O O O Hf O Hf Hf O O Hf Hf O O Hf O Hf Hf O Hf O Hf O Hf O O O O O Hf O O Hf O O O Hf O O O O O O O O O O O Hf O Hf O B O Dy O Dy O O O O Dy O Dy O O O O B Dy Dy", "tags": "11011001011100100110111101100100010001010000011110010010001101101000101011122212211221222112121122221112122112222112111122112212112121122122111211111111111111111111", "positions_angstrom": [[3.05, 8.276, 10.335], [3.416, 6.862, 9.682], [6.627, 9.704, 5.405], [8.585, 3.11, 11.037], [7.953, 6.428, 12.076], [6.718, 4.893, 7.599], [4.509, 2.993, 8.312], [5.864, 2.957, 9.169], [7.6, 8.615, 7.697], [0.925, 3.467, 12.709], [5.434, 5.604, 11.712], [7.434, 9.741, 10.071], [5.556, 5.339, 5.262], [1.045, 4.351, 5.923], [3.904, 9.565, 9.785], [8.348, 3.036, 8.263], [1.243, 9.675, 5.536], [7.755, 4.315, 10.253], [0.99, 5.035, 12.192], [0.204, 8.68, 6.313], [6.058, 8.114, 12.14], [8.564, 0.078, 10.929], [1.532, 1.019, 12.0], [0.949, 5.054, 10.542], [4.457, 6.346, 7.382], [7.99, 1.618, 10.981], [4.737, 8.193, 13.047], [7.862, 9.688, 6.482], [9.864, 2.401, 6.226], [4.602, 7.13, 14.23], [4.021, 10.445, 8.422], [7.293, 3.114, 5.814], [2.915, 6.08, 5.289], [0.925, 3.522, 9.84], [3.371, 5.82, 8.444], [4.822, 3.277, 6.733], [7.117, 3.914, 8.843], [9.952, 10.384, 10.039], [1.555, 5.878, 6.178], [6.515, 6.723, 11.391], [3.652, 4.265, 8.862], [3.831, 10.454, 5.302], [1.917, 5.953, 7.76], [3.85, 1.557, 8.511], [6.113, 4.17, 6.26], [2.108, 2.467, 12.074], [6.781, 7.155, 9.828], [10.181, 5.739, 12.913], [3.316, 2.806, 13.089], [1.891, 1.73, 6.154], [5.171, 9.845, 7.44], [2.254, 2.89, 10.518], [8.015, 0.734, 6.971], [0.844, 2.901, 6.659], [8.598, 5.289, 12.988], [9.223, 9.119, 5.804], [2.683, 10.059, 7.586], [0.941, 3.118, 8.272], [0.034, 8.973, 9.508], [7.755, 8.347, 9.299], [2.395, 0.167, 6.1], [3.45, 8.207, 11.93], [8.793, 9.998, 12.38], [8.362, 2.306, 6.792], [1.446, 8.606, 10.301], [4.749, 7.971, 5.383], [0.517, 7.113, 5.921], [4.431, 6.442, 5.768], [9.302, 7.908, 9.692], [0.293, 8.938, 7.92], [10.055, 2.942, 10.43], [5.069, 9.499, 5.841], [0.744, 8.619, 13.905], [6.866, 2.283, 18.91], [9.716, 7.513, 17.748], [4.408, 9.395, 21.236], [5.525, 7.646, 21.525], [6.89, 0.644, 22.997], [2.816, 9.723, 17.055], [4.406, 5.9, 21.236], [5.523, 0.645, 21.522], [9.716, 10.405, 15.622], [10.819, 9.317, 17.678], [8.188, 9.389, 22.625], [4.408, 2.398, 21.234], [10.976, 7.583, 19.452], [9.658, 5.892, 21.236], [6.934, 2.39, 21.038], [9.333, 0.639, 23.047], [1.86, 0.515, 14.821], [9.686, 4.252, 17.312], [2.94, 9.394, 22.629], [1.789, 5.863, 18.978], [4.084, 4.147, 23.048], [11.019, 2.447, 17.291], [5.97, 4.171, 19.35], [9.332, 4.138, 23.046], [5.522, 4.148, 21.522], [9.337, 7.641, 23.053], [8.185, 2.389, 22.623], [6.64, 9.383, 18.896], [9.846, 7.591, 15.776], [2.973, 0.724, 19.064], [2.937, 2.396, 22.624], [4.398, 4.082, 16.946], [1.641, 4.146, 22.998], [9.659, 9.389, 21.236], [1.881, 9.479, 18.926], [2.935, 7.57, 18.589], [10.777, 7.641, 21.528], [10.773, 4.141, 21.523], [1.688, 9.384, 21.045], [8.188, 5.89, 22.625], [3.112, 4.539, 15.466], [3.981, 7.817, 16.838], [4.089, 7.648, 23.055], [1.825, 2.433, 18.832], [7.894, 0.438, 18.816], [5.266, 9.293, 17.413], [5.517, 0.672, 19.332], [6.936, 9.387, 21.041], [6.896, 7.641, 22.999], [1.044, 9.438, 15.7], [3.054, 2.33, 17.014], [6.891, 4.144, 22.997], [2.937, 5.896, 22.628], [5.6, 2.443, 17.374], [1.684, 2.389, 21.04], [7.966, 8.369, 17.879], [4.322, 0.73, 17.4], [6.935, 5.891, 21.04], [11.091, 5.903, 17.373], [1.685, 5.89, 21.043], [11.044, 4.136, 19.368], [6.632, 9.664, 14.657], [4.083, 0.647, 23.047], [9.657, 2.388, 21.233], [2.319, 7.641, 15.848], [1.646, 7.64, 23.004], [1.642, 0.646, 22.998], [8.708, 5.878, 18.515], [6.693, 5.909, 18.749], [5.842, 7.564, 19.481], [10.773, 0.64, 21.523], [0.05, 4.222, 15.5], [5.417, 10.213, 14.644], [5.081, 6.046, 17.342], [4.316, 4.879, 13.471], [5.888, 4.464, 15.084], [0.951, 6.248, 14.943], [8.502, 3.743, 12.533], [8.597, 2.782, 18.16], [4.883, 0.625, 15.47], [7.71, 4.641, 16.632], [2.181, 9.882, 12.951], [3.069, 4.368, 18.544], [8.677, 9.106, 14.276], [7.997, 5.448, 14.455], [2.215, 5.723, 12.971], [4.459, 9.687, 13.665], [11.004, 0.734, 19.391], [7.162, 4.818, 15.387], [9.602, 0.782, 17.619], [1.726, 2.746, 15.142]]}, "notes_on_the_results": {"known_limit": "Where our DFT code holds a lanthanide's 4f shell in the core, it uses pslibrary's PAW files with an added f projector. That projector was set by agreement with VASP, so a repeat in VASP isn't wholly independent. "}, "run_times": ["melt and quench of 2 cells with the learned potential PET-MAD, 64 runs (164 atoms): 3,274 to 5,510 s each on 4 vCPUs (AMD EPYC).", "r²SCAN relaxation in our DFT code, 128 runs (164 atoms): 138 to 979 s each on 16 vCPUs (AMD EPYC, Intel Xeon).", "HSE06 single point in our DFT code, 4 runs (164 atoms): 504 to 807 s each on 16 vCPUs (AMD EPYC)."]}